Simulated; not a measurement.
{"subject": "InGaZnO₄ with Si on 6.25% of the Ga sites (7.7×10²⁰ cm⁻³)", "series": ["Dopants on 6.25% of the Ga sites of InGaZnO₄ (7.7×10²⁰ cm⁻³)", "Si on Ga in InGaZnO₄"], "host": {"name": "InGaZnO₄", "space_group": "R3m", "conventional_vectors_ang": {"a": [-1.655, 2.867, 0.0], "b": [3.311, 0.0, 0.0], "c": [0.0, 0.0, -25.765]}, "about": "Its lattice was relaxed beforehand in our DFT code, with r²SCAN. It's a crystal with its Ga and Zn in separate layers. Real IGZO has those mixed, and in transistors is mostly amorphous.", "conduction_edge_at": "Γ", "valence_edge_at": "0.33 of the way from Γ to Z"}, "cell": {"about": "One neutral dopant in a periodic cell with the undoped lattice, so the dopants form an ordered array, all of them substitutional, with no pairs, clusters or compensating defects. It doesn't show whether so much can be dissolved, or how much of it would be active in a real sample. In particular, one neutral dopant can't form a negative DX centre by taking another's electron.", "formula": "Zn16In16Ga15O64Si", "nearest_dopants_apart_ang": 11.5, "vectors_ang": [[-6.621, 3.823, 8.588], [6.621, 3.823, 8.588], [0.0, 7.646, -8.588]]}, "structure": {"method": "r²SCAN in VASP 6.6.1 (our patched build), on a k-mesh of 3×3×3, through Γ, with our own optimiser. PBEsol first relaxed 6 starts with no symmetry in a cell of 63 atoms: the dopant on its site, with its neighbours moved out or in, with a bond broken in either of two ways, and shaken. r²SCAN then relaxed the lowest few there, each with the symmetry that it nearly had, and the best once more with no symmetry and a bond stretched. The lowest, and up to three others that might be lower at this concentration, were then relaxed in this cell. A form with less symmetry is taken only if it's lower by about 0.03 eV. In r²SCAN, a dopant whose valence differs from the replaced atom's began with a moment, and unless one is given lost it, or was lower without it. A hybrid's own relaxation, which wasn't run, might trap a carrier that this leaves free.", "site": "Ga site, beside 5 O", "point_group": "3m", "keeps_the_site's_symmetry": true, "dopant's_move_ang": 0.03, "bonds_ang": ["O 1.713", "O 1.713", "O 1.713", "O 1.802", "O 1.835"], "the_replaced_atom's_bonds_ang": ["O 1.911", "O 1.911", "O 1.911", "O 1.954", "O 1.971"], "atoms_near_the_dopant_ang": ["Si 0.000 0.000 0.000", "O -1.483 0.856 -0.022", "O 0.000 -1.713 -0.022", "O 1.483 0.856 -0.021", "O 0.000 0.000 1.802", "O 0.000 0.000 -1.834", "Zn -1.630 0.941 -2.580", "Zn 0.000 -1.882 -2.580", "Zn 1.630 0.941 -2.580", "Ga 1.634 2.857 -0.026", "Ga -1.657 -2.844 -0.026", "Ga -1.634 2.857 -0.026", "Ga -3.292 -0.013 -0.026", "Ga 1.657 -2.844 -0.026", "Ga 3.292 -0.013 -0.026", "In -1.655 0.956 2.998", "In 0.000 -1.911 2.998", "In 1.655 0.956 2.998", "O 1.657 2.840 1.907", "O -1.631 -2.855 1.907", "O -1.657 2.840 1.907", "O -3.288 0.015 1.907", "O 1.631 -2.855 1.907", "O 3.288 0.015 1.907", "O 1.651 2.828 -1.976", "O -1.623 -2.844 -1.976", "O -1.651 2.828 -1.976", "O -3.274 0.016 -1.976", "O 1.623 -2.844 -1.976", "O 3.274 0.016 -1.976", "O 0.000 3.829 -0.047", "O -3.316 -1.915 -0.047", "O 3.316 -1.915 -0.047"]}, "lattice_strain": {"method": "r²SCAN in VASP 6.6.1 (our patched build): the doped cell's stress, less the undoped cell's and corrected for the plane waves' cutoff and the forces left on its atoms, over the host's stiffness. This is the strain that would free the cell, to first order, averaged over the dopant's orientations. It includes the free carriers' own effect. The bands below are at the undoped lattice, and the gap's further change is the undoped host's under this strain, in r²SCAN.", "known_error": "Against measured lattices, for 17 dopants in Si, Ge, diamond, GaAs, GaSb and two oxides, the median error in the strain over the dopants' density was 0.25 Å³, or 9%, with every sign right, which passed our check. In those oxides, Nb's in SrTiO₃ was 1% too large, and Sn's in In₂O₃ 37% too small. It has no layered host.", "mean_linear_strain_percent": -0.04, "by_axis_percent": {"across c": 0.001, "along c": -0.123}, "linear_strain_over_the_dopants'_density_ang3": -0.53, "gap's_further_change_eV": 0.007}, "bands": {"method": "Each method is a self-consistent run in VASP 6.6.1 (our patched build) on the structure above, with a Gaussian smearing of 0.08 eV and no spin–orbit coupling. Our own script unfolds its orbitals by projecting them on the host's Bloch states. A doped cell's band edge is where most of the weight of the host's edge state has gone, so the dopant's own states may lie in the gap beyond it. Where the dopant splits degenerate states, an edge or valley is the mean of those that fold onto one k-point of the cell. Changes are from the same cell with no dopant, and an edge's own shift is against the mean potential at the cores of the host's atoms beyond the dopant's neighbours. A share on an atom is that of the weight within all the atoms' spheres. Carriers count as free where over half of their orbital (or 35%, if that gives a whole number of them) lies on the host's few states nearest the edge, or nearly all on its nearest dozen, and the edge itself holds some. Two filled orbitals that share one such state evenly count as one. The plane waves reach 430 eV, with the PAW files Ga_d_GW, In_d_GW, O_GW, Si_GW and Zn_GW. The undoped host's Fermi surface for that many carriers comes from fine k-meshes of its primitive cell, in the same method, at 0 K, and gives the rigid bands' values. The unfolded band's shift and slope at one pair of k-points then give the values with the dopant, and those with the same carriers in a uniform background in its place. Those points lie away from the array's Bragg planes, on HSE06's surface for the nearest of 0.5, 1, 2 or 3 carriers in the cell. An ordered array also slows an orbital just by mixing in the host's states that it folds nearby, as a random alloy wouldn't. So the slope is divided by that which the same mixture of up to 14 of the nearest would have in the rigid bands. The Fermi level and the edges keep the array's repulsion between those states, except among nearly level ones, whose mean is taken. The optical mass is ne²/ε₀ωp², with ωp unscreened, so a measured plasma edge lies lower by about √ε∞. It has no enhancement by phonons. None of these functionals has the carriers' dynamical screening, which narrows a real doped crystal's gap, and only the hybrid has part of their exchange. The absorption edge is the lowest vertical transition that the carriers don't block, whether or not it's allowed, with no excitons or band tails. The band that holds no carriers is taken to shift as its edge does. The array folds host states near the conduction edge onto each other, and the dopant's self-consistent potential mixes them. The scattering potential is the root-mean-square matrix element between those that first become nearly level, about 1.09 eV from the edge and 0.60 Å⁻¹ apart, times the cell's volume. Where a second band is nearly level at the same wavevector, the mean includes the element with it too, which may be zero by symmetry. In the Born approximation the rate of scattering between them goes as its square. It isn't a mobility, and says nothing of scattering between other states. It's left out where the dopant mixes them strongly with further levels.", "known_error": "The masses missed our check against measured plasma energies: for 10 pairs of host and dopant, HSE06's median error was 32%, and the meta-GGAs' 19 to 34%. In HSE06, Mo in In₂O₃ got no mass, and counts as a miss. P in Ge was within 1%, Sn in In₂O₃ about 10% too light, C in GaAs 45% too heavy, and Nb in SrTiO₃ 65% too light. Two labs' masses for Al in ZnO themselves differ by a factor of 1.8. The rise of the absorption edge, or of the Fermi level over the valence edge, missed our check: for 10 donors in oxides and GaN, HSE06's was always above the measured one, by a median of 0.24 eV, or 82%, and the meta-GGAs' by 0.23 to 0.29 eV. It had the right order in 39 of the 41 pairs of one lab's samples that differ by over 0.05 eV. The gap's narrowing by carriers missed our check: for Si in β-Ga₂O₃ and Zn in GaAs, HSE06 gave only about 12% of that inferred from measurements, and the meta-GGAs about 5%. In our tests on F in ZnO and Al in Si, a cutoff of 620 eV with finer grids moved the meta-GGAs' change of gap, Fermi level and mass by at most 1%. For Al in 54 atoms of Si, a finer k-mesh moved HSE06's by 3%, 1% and under 1%. The array's shape matters. For 147 dopants in two shapes of cell, scaled to one concentration, r²SCAN's change of gap differed by a median of 0.012 eV (28% of it), and for one in ten by over 0.04 eV, or more than its own size. Between two shapes of cell, for 120 donors and acceptors in r²SCAN, the dopant's effect on the Fermi level differed by a median of 0.006 eV (2% of its depth), and for one in ten by over 0.04 eV (9%). Its effect on the mass differed by under 4% of the mass for nine in ten.", "r²SCAN, a meta-GGA": {"k_mesh": "3×3×3, through Γ", "spin": "It was run without spin.", "outcome": "Each dopant gives 1 free electron to the host's conduction band, or 7.7×10²⁰ cm⁻³.", "undoped_gap_eV": 1.746, "gap_change_eV": -0.002, "conduction_edge": {"shift_eV": -0.039, "weight_kept_percent": 99, "on_the_dopant_percent": 0.7}, "valence_edge": {"shift_eV": -0.038, "weight_kept_percent": 96, "on_the_dopant_percent": 0.0}, "free_electrons": {"with_the_dopant": {"fermi_level_above_the_conduction_edge_eV": 1.0, "fermi_level_above_the_valence_edge_eV": 2.743, "absorption_edge's_rise_eV": 0.999, "optical_mass_in_electron_masses": 0.391, "unscreened_plasma_energy_eV": 1.64}, "undoped_in_a_uniform_background": {"gap_change_eV": -0.001, "fermi_level_above_the_conduction_edge_eV": 1.003, "absorption_edge's_rise_eV": 1.003, "optical_mass_in_electron_masses": 0.389, "unscreened_plasma_energy_eV": 1.65}, "undoped_with_rigid_bands": {"fermi_level_above_the_conduction_edge_eV": 1.0, "absorption_edge's_rise_eV": 1.001, "optical_mass_in_electron_masses": 0.39, "optical_mass_by_axis": {"across c": 0.388, "along c": 0.394}, "unscreened_plasma_energy_eV": 1.65, "states_at_the_fermi_level_per_eV_cm3": 1.5e+21}}, "band_at_the_fermi_surface": {"slope_over_the_undoped_band's": 1.0, "with_only_the_seven_nearest_put_down_to_the_array": 1.0, "with_the_array's_own_slowing": 1.0, "weight_kept_percent": 99, "on_the_dopant_percent": 0.5, "on_the_replaced_atom_when_undoped_percent": 1.0}, "scattering_potential_for_electrons_eV_ang3": 9.0}, "TASK, a meta-GGA made for band gaps": {"k_mesh": "3×3×3, through Γ", "spin": "It was run without spin.", "outcome": "Each dopant gives 1 free electron to the host's conduction band, or 7.7×10²⁰ cm⁻³.", "undoped_gap_eV": 2.672, "gap_change_eV": -0.023, "conduction_edge": {"shift_eV": -0.065, "weight_kept_percent": 100, "on_the_dopant_percent": 0.7}, "valence_edge": {"shift_eV": -0.042, "weight_kept_percent": 96, "on_the_dopant_percent": 0.0}, "free_electrons": {"with_the_dopant": {"fermi_level_above_the_conduction_edge_eV": 0.921, "fermi_level_above_the_valence_edge_eV": 3.571, "absorption_edge's_rise_eV": 0.901, "optical_mass_in_electron_masses": 0.4, "unscreened_plasma_energy_eV": 1.63}, "undoped_in_a_uniform_background": {"gap_change_eV": -0.023, "fermi_level_above_the_conduction_edge_eV": 0.925, "absorption_edge's_rise_eV": 0.905, "optical_mass_in_electron_masses": 0.398, "unscreened_plasma_energy_eV": 1.63}, "undoped_with_rigid_bands": {"fermi_level_above_the_conduction_edge_eV": 0.918, "absorption_edge's_rise_eV": 0.921, "optical_mass_in_electron_masses": 0.401, "optical_mass_by_axis": {"across c": 0.396, "along c": 0.413}, "unscreened_plasma_energy_eV": 1.62, "states_at_the_fermi_level_per_eV_cm3": 1.5e+21}}, "band_at_the_fermi_surface": {"slope_over_the_undoped_band's": 1.0, "with_only_the_seven_nearest_put_down_to_the_array": 1.0, "with_the_array's_own_slowing": 1.0, "weight_kept_percent": 99, "on_the_dopant_percent": 0.5, "on_the_replaced_atom_when_undoped_percent": 1.1}, "scattering_potential_for_electrons_eV_ang3": 8.0}, "LAK, a meta-GGA made for gaps and bonding": {"k_mesh": "3×3×3, through Γ", "spin": "It was run without spin.", "outcome": "Each dopant gives 1 free electron to the host's conduction band, or 7.7×10²⁰ cm⁻³.", "undoped_gap_eV": 1.978, "gap_change_eV": 0.003, "conduction_edge": {"shift_eV": -0.034, "weight_kept_percent": 99, "on_the_dopant_percent": 0.7}, "valence_edge": {"shift_eV": -0.038, "weight_kept_percent": 96, "on_the_dopant_percent": 0.0}, "free_electrons": {"with_the_dopant": {"fermi_level_above_the_conduction_edge_eV": 0.971, "fermi_level_above_the_valence_edge_eV": 2.952, "absorption_edge's_rise_eV": 0.976, "optical_mass_in_electron_masses": 0.394, "unscreened_plasma_energy_eV": 1.64}, "undoped_in_a_uniform_background": {"gap_change_eV": 0.01, "fermi_level_above_the_conduction_edge_eV": 0.973, "absorption_edge's_rise_eV": 0.984, "optical_mass_in_electron_masses": 0.393, "unscreened_plasma_energy_eV": 1.64}, "undoped_with_rigid_bands": {"fermi_level_above_the_conduction_edge_eV": 0.971, "absorption_edge's_rise_eV": 0.973, "optical_mass_in_electron_masses": 0.393, "optical_mass_by_axis": {"across c": 0.39, "along c": 0.399}, "unscreened_plasma_energy_eV": 1.64, "states_at_the_fermi_level_per_eV_cm3": 1.5e+21}}, "band_at_the_fermi_surface": {"slope_over_the_undoped_band's": 1.0, "with_only_the_seven_nearest_put_down_to_the_array": 1.0, "with_the_array's_own_slowing": 1.0, "weight_kept_percent": 99, "on_the_dopant_percent": 0.5, "mostly_in_its_shell": "s", "on_the_replaced_atom_when_undoped_percent": 1.0}, "scattering_potential_for_electrons_eV_ang3": 8.0}, "no_result": {"HSE06": "It wasn't run in this cell."}, "agreement": "The methods agree on the number of free carriers. At the undoped lattice the gap changes by no more than 0.01 eV in r²SCAN and LAK, and narrows in TASK. Against the rigid bands', the optical mass changes by no more than 8% in r²SCAN, TASK and LAK."}, "run_times": ["PBEsol relaxation of a doped cell in VASP, 6 runs (63 atoms): 286 to 1,143 s each on 8 vCPUs (AMD EPYC).", "r²SCAN relaxation of a doped cell in VASP, 6 runs (63 to 112 atoms): 666 to 4,225 s each on 32 vCPUs (AMD EPYC, Intel Xeon).", "r²SCAN bands of the doped cell in VASP (112 atoms): 712 s on 32 vCPUs (AMD EPYC).", "r²SCAN bands of the undoped cell in VASP (112 atoms): 1,329 s on 32 vCPUs (Intel Xeon).", "r²SCAN bands of the undoped cell with carriers in a uniform background in VASP (112 atoms): 1,928 s on 32 vCPUs (AMD EPYC).", "TASK bands of the doped cell in VASP (112 atoms): 4,310 s on 32 vCPUs (AMD EPYC).", "TASK bands of the undoped cell in VASP (112 atoms): 3,031 s on 32 vCPUs (AMD EPYC).", "TASK bands of the undoped cell with carriers in a uniform background in VASP (112 atoms): 2,335 s on 32 vCPUs (AMD EPYC).", "LAK bands of the doped cell in VASP (112 atoms): 2,043 s on 32 vCPUs (AMD EPYC).", "LAK bands of the undoped cell in VASP (112 atoms): 1,080 s on 32 vCPUs (Intel Xeon).", "LAK bands of the undoped cell with carriers in a uniform background in VASP (112 atoms): 1,717 s on 32 vCPUs (AMD EPYC).", "r²SCAN stress of the doped cell in VASP (112 atoms): 2,022 s on 32 vCPUs (AMD EPYC).", "r²SCAN stress of the undoped cell in VASP (112 atoms): 1,818 s on 32 vCPUs (AMD EPYC)."]}